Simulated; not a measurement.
{"formula": "CsPbPuCl6", "space_group": "P1", "property": "refractive index and optical absorption", "method": {"name": "r²SCAN+rVV10 by independent particles, moved to HSE06's gap, without excitons, local fields, phonons or spin–orbit coupling", "program": "dft", "known_error": "We have no test on magnets, and in our tests on 54 other crystals with direct gaps over 1.2 eV, it missed the refractive index measured below the gap by 3% on average."}, "notes": ["Spin–orbit coupling, which is left out, splits a partly filled f shell, and may change the gap and this spectrum markedly.", "The onsets share the error of HSE06's gap. We have no test on such magnets, and in our tests on four magnetic dioxides of actinides HSE06 missed the measured gap by 0.3 eV on average.", "Coordinates of k are in the reciprocal axes of the conventional cell.", "The remaining notes are on the crystal's structure and ground state.", "The crystal's structure is within 0.1 Å of space group P3.", "A partly filled 5f shell has several states in r²SCAN, and a calculation can end in one that is up to 0.1 eV per atom above the lowest, with another gap and another ranking of the magnetic orders. An order of the 5f electrons can distort a crystal far more here than it really does: in our tests it strained a cubic one by 3.5%.", "r²SCAN puts the filled 5f levels of plutonium too high and the empty ones too low, so the real gap may be much wider than r²SCAN's, as it was by 1.5 to 2 eV in our tests of three dioxides.", "With spin–orbit coupling a gap in r²SCAN+rVV10 is usually too narrow, so it needn't be nearer the real one than the gap without.", "r²SCAN+rVV10 can choose the wrong magnetic order, or give one to a crystal that really has none."], "caution": "Some of these results are doubtful; see the notes after them.", "values": {"refractive_index_at_long_wavelengths": 1.76, "electronic_permittivity": 3.1, "refractive_index_at_589_nm": 1.78, "refractive_index_at_589_nm_by_polarisation": {"nearly perpendicular to the bc plane": 1.74, "at 20° from c": 1.8, "at 11° from b": 1.81}, "birefringence_at_long_wavelengths": 0.059, "birefringence_at_589_nm": 0.064, "abbe_number": 45, "onset_of_direct_absorption_at_1_per_μm_eV": 5.23, "onset_above_band_gap_eV": 1.62, "onset_of_direct_absorption_at_10_per_μm_eV": 6.02, "direct_absorption_at_589_nm_per_μm": 0, "efficiency_of_an_ideal_solar_cell_0.5_μm_thick_by_direct_absorption_percent": 0.1}, "structure": {"cell": {"a": 5.816, "b": 7.412, "c": 7.438, "alpha": 119.87, "beta": 90.15, "gamma": 90.09}, "sites": [["Cs", "1a", 0, 0, 0], ["Pb", "1a", 0.6314, 0.6666, 0.3317], ["Pu", "1a", 0.6935, 0.3342, 0.6668], ["Cl", "1a", 0.4774, 0.2673, 0.9498], ["Cl", "1a", 0.4789, 0.6849, 0.7338], ["Cl", "1a", 0.4801, 0.0443, 0.313], ["Cl", "1a", 0.9604, 0.9869, 0.5433], ["Cl", "1a", 0.9609, 0.4554, 0.4431], ["Cl", "1a", 0.9624, 0.5564, 0.0169]], "relaxed_in": "r²SCAN+rVV10", "starting_structure": "a calculated one from the Alexandria database"}, "ground_state": {"method": "r²SCAN+rVV10", "program": "dft", "energy_above_hull_meV_per_atom": 43, "magnetic_order": "ferromagnetic", "kind_of_order_is_decided_in_this_method": false}, "notes_on_the_results": {"notes": ["Every transition is moved up by 2.56 eV, which makes the least direct gap 3.66 eV, as in HSE06. The band gap in HSE06 is 3.61 eV, and without phonons nothing is absorbed between the two.", "The transition across r²SCAN+rVV10's least direct gap, at the zone-boundary point k = (0, 0.5, 0), is forbidden or nearly so: its Kane energy 2|p|²/m is under 0.01 eV. No transition at that point up to 3.0 eV higher has a mean Kane energy of 1 eV.", "Direct absorption that is under 1 per μm, but can still matter in a thick piece, begins at the least direct gap of 3.66 eV.", "Some polarisation reaches 1 per μm at 5.17 eV, and at 5.42 eV all of them do, a spread of 0.24 eV. The first polarisation lies at 49° from c and the last nearly perpendicular to the bc plane, 56° apart. In between, the strongest absorption falls back to 1.9 per μm, at 5.36 eV.", "Up to 11 eV, the mean ε₂, smoothed by 0.1 eV, has peaks of 1.0 at 6.6 eV, 4.6 at 8.2 eV and 4.5 at 8.9 eV.", "The shift exceeds the gap that it corrects, so the strength of the absorption near the edge is uncertain. Where that absorption is strong, the index is uncertain too, even at long wavelengths. In a magnet one shift for all transitions is crude, and those within an ion's own shell, which colour many such crystals, are missing. With Pb and Pu, spin–orbit coupling could lower the edge by anything from almost nothing to about 1.2 eV, and no value from this spectrum is corrected for that. If p, d or f levels of Pb and Pu form a band edge, spin–orbit coupling mixes them, which can brighten a weak or forbidden transition, though not one that parity forbids, and can shrink the spread between polarisations. r²SCAN+rVV10 misplaces the f levels of Pu, so the transitions from or to them are unreliable.", "The remaining notes are on the crystal's structure and ground state.", "The crystal's relaxation began in space group C2 with 9 atoms in the primitive cell, and didn't keep that symmetry.", "The ground state's moments on plutonium are the spins alone, without the orbital moments that spin–orbit coupling brings. The real moments on plutonium, and their order, may be quite different, or they may vanish.", "The magnetic order is undecided, since the lowest states are too close to rank with confidence."]}, "run_times": {"this_property": ["HSE06 single point with band energies, 2 runs (9 atoms, 36 k-points, bands at 6 k-points, spin-polarised): 6.9 to 7.5 min each on 16 vCPUs (AMD EPYC).", "PBEsol+U single point, 2 runs (9 atoms, 12 k-points, spin-polarised): 22 to 73 s each on 4 vCPUs (Intel Xeon).", "PBEsol+U search for the lowest filling of the orbitals (9 atoms, 12 k-points, spin-polarised, light settings): 69 s on 4 vCPUs (Intel Xeon).", "r²SCAN+rVV10 single point with independent-particle optics, 2 runs (9 atoms, 150 k-points, spin-polarised): 3.2 min (1 k-point for the optics, 27 empty bands) and 17 min (61 empty bands, k·p interpolation between the k-points) on 16 vCPUs (Intel Xeon).", "Together these used 9.5 vCPU-hours."]}}